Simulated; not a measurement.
{"formula": "RhPt3", "space_group": "I4/mmm", "property": "magnetocrystalline anisotropy and orbital moments", "method": {"name": "r²SCAN with spin–orbit coupling, in the projected form, by second variation, summed by tetrahedra", "program": "dft", "known_error": "On 20 ferromagnetic metals in our tests, given their measured structures and orders, it had the measured easy direction for 16 and the anisotropy constant within a factor of two for 10, but another order can reverse its sign. r²SCAN has no unique form for spins that can tilt. On 60 random magnets with small cells, in the DFT code but with smearing, older PAW data and coarser k-meshes, the spin–orbit part in its multicollinear form, which we trust less, differed from the projected form's by a median of 21%, and had the other sign for 6. In the projected form, second variation came within 10% of self-consistent runs for 56 of the 58 of those that had both."}, "notes": ["The anisotropy field is 2K/M, the magnetic hardness is √(K/μ₀M²), and the bound on the energy product is for a coercivity as large as that field.", "With so heavy an element, second variation can be a third off a self-consistent result.", "The anisotropy is for 0 K, and includes the dipolar energy. We haven't tested the orbital moments against measurements.", "An element's sites are numbered as they come in the structure.", "The remaining notes are on the crystal's structure and ground state.", "The magnetic orders were compared without spin–orbit coupling, which is strong on Rh, and can change which is lowest.", "r²SCAN can give a metal moments that are too large, or that the real one lacks, and can choose the wrong order."], "structure": {"cell": {"a": 3.906, "c": 7.855}, "sites": [["Rh", "2a", 0, 0, 0], ["Pt", "2b", 0, 0, 0.5], ["Pt", "4d", 0, 0.5, 0.25]], "relaxed_in": "r²SCAN", "starting_structure": "a calculated one from the Materials Project"}, "values": {"anisotropy_constant_MJ_per_m3": 4.6, "anisotropy_energy_meV_per_magnetic_atom": 1.7, "easy_axis": "c", "direction_is_clear_of_the_k_point_error": true, "anisotropy_field_T": 31, "magnetic_hardness_parameter": 6.47, "bound_on_the_energy_product_kJ_per_m3": 27, "spin_magnetisation_T": 0.37, "orbital_moments_μB": {"spins along c": {"Rh": 0.023, "Pt1": 0.078, "Pt2": 0.071}, "spins along a": {"Rh": 0.038, "Pt1": 0.059, "Pt2": 0.071}}}, "ground_state": {"method": "r²SCAN", "program": "dft", "energy_above_hull_meV_per_atom": 0, "magnetic_order": "ferromagnetic"}, "notes_on_the_results": {"notes": ["Spin–orbit coupling is added to the collinear state by second variation. In r²SCAN the spin moments within atomic spheres are Rh 0.93, Pt1 0.29, Pt2 0.38 μB. The magnetic atoms are taken to be those of Rh.", "The easy axis is c. Spins at right angles to it, along a, cost 1.72 meV per magnetic atom more, so K = 4.60 MJ/m³, to within about 0.24 from the k-points and how they are summed.", "In meV per magnetic atom, the energy along a less that along c is made of +1.59 from spin–orbit coupling in second variation with smearing, +0.13 from removing the smearing and +0.00 from the dipolar fields between the atoms (without a sample's shape). Half the change in each element's spin–orbit energy is Rh −0.92, Pt +2.59. That splits what two elements cause together equally between them, and would add up to the first part if second order were exact.", "Orbital moments are means over a site's atoms, projected on orthogonalised (Löwdin) atomic orbitals, in second variation, and positive where parallel to the atom's spin.", "The dipolar part is summed over the spin density of the run without spin–orbit coupling. It leaves out each atom's field on itself, taking an atom to be all the points that lie nearest to it.", "In its projected form, r²SCAN sees the spin density only along the direction that is being tested, so a tilt of the spins away from that direction has no exchange field.", "The finest k-mesh has 16,200 points. The directions' energies are summed on it by tetrahedra, which have no smearing but converge more slowly with the k-mesh. The density, the spin and orbital moments and the elements' shares have a Gaussian smearing of 0.1 eV. The PAW data and the cutoff, of 627 eV, are the defaults of the DFT code."]}, "run_times": {"this_property": ["r²SCAN single point (4 atoms, 600 k-points, spin-polarised): 9 s on 4 vCPUs (Intel Xeon).", "NumPy and SciPy, dipolar sum over the spin density: 1 s on 4 vCPUs (Intel Xeon).", "r²SCAN single point with force-theorem magnetic anisotropy, continued from the converged state, 2 runs (4 atoms, 600 k-points, spin-polarised): 62 s (4,800-point k-mesh for the non-self-consistent bands) and 2.1 min (16,200-point k-mesh for the non-self-consistent bands) on 4 vCPUs (Intel Xeon).", "Together these used 13 vCPU-minutes."]}}